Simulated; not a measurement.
{"formula": "ZnAu2(CN)4", "space_group": "C2/c", "property": "surface energy and band edges", "of": {"face": "(1 1 -1)", "terminations": ["N (out of ZnN), with Au at 0.09 Å, Zn (out of ZnN) at 0.21 Å and C at 0.30 Å beneath it as cut", "N (out of ZnN), with Zn (out of ZnN) at 0.21 Å and C at 0.30 Å beneath it as cut"]}, "method": {"name": "r²SCAN on a slab", "program": "dft"}, "notes": ["The cut isn't flat, but goes round some atoms.", "The cut breaks 1.7 Zn–N (1.95 Å) and 0.8 Au–C (1.97 Å) bonds per nm², for the two new faces together.", "The slab's two sides differ, so its energy and stress are their means, and any pair of numbers is in the order of the terminations.", "The slab is bare and stoichiometric. A learned potential (PET-OMat) chose its cut.", "The values leave out spin–orbit coupling.", "The remaining notes are on the crystal's structure and ground state.", "A real form can lie above another if it is made at high pressure or temperature. DFT can also misrank two forms, as r²SCAN puts rutile above anatase, and hcp Co above bcc.", "The gap in r²SCAN is typically 20 to 30% too narrow, by our tests.", "With spin–orbit coupling a gap in r²SCAN is usually too narrow, so it needn't be nearer the real one than the gap without."], "caution": "Some of these results are doubtful; see the notes after them.", "values": {"mean_surface_energy_J_per_m2": null, "ionisation_energy_eV": null, "electron_affinity_eV": null}, "structure": {"cell": {"a": 9.993, "b": 10.683, "c": 15.686, "beta": 98.73}, "sites": [["Zn", "8f", 0.228, 0.4676, 0.2432], ["Au", "4a", 0, 0, 0], ["Au", "4c", 0.25, 0.25, 0], ["Au", "8f", 0.079, 0.3025, 0.5095], ["C", "8f", 0.0081, 0.3781, 0.0995], ["C", "8f", 0.0881, 0.0051, 0.3956], ["C", "8f", 0.1613, 0.2257, 0.6192], ["C", "8f", 0.2247, 0.3428, 0.8898], ["N", "8f", 0.0685, 0.4202, 0.1618], ["N", "8f", 0.1428, 0.0042, 0.3357], ["N", "8f", 0.2069, 0.1722, 0.681], ["N", "8f", 0.2131, 0.4003, 0.8266]], "relaxed_in": "r²SCAN", "starting_structure": "a measured one from the Crystallography Open Database", "slab": {"atoms": 132, "thickness_A": 20.6, "surface_cell": {"a": 7.31, "b": 16.61, "gamma": 97.3}}}, "ground_state": {"method": "r²SCAN", "program": "dft", "energy_above_hull_meV_per_atom": 281, "magnetic_order": "none"}, "notes_on_the_results": {"notes": ["As cut, the slab has an electric field inside, from a polar cut or from charge that passes between its sides, and it wasn't relaxed. Another termination of this face needn't have one. Such a field tilts a slab's levels, and makes its energy depend on its thickness. So its figures are unreliable, and none is given as a value.", "The remaining notes are on the crystal's structure and ground state.", "Another structure of this formula, one from the Materials Project in space group P6_422, lies 8 meV per atom below the crystal.", "The ground state's band edges weren't searched for again with spin–orbit coupling, so its gap with that may be too wide."], "on_the_method": {"known_error": "None applies, since it gives no value."}}, "run_times": {"this_property": ["The learned potential PET-OMat, first guess at the structure, which DFT may not use (44 atoms): 16 s on 4 vCPUs (AMD EPYC).", "The learned potential PET-OMat, screening and relaxations of candidate slabs, 7 runs: from 7 s (at most 128 atoms) to 16 min (at most 200 atoms, 9 faces) on 16 vCPUs, summing to 37 min.", "r²SCAN single point, 23 runs: from 14 s (44 atoms, 18 k-points) to 28 min (132 atoms, 32 k-points, cell with vacuum) on 16 vCPUs (Intel Xeon), summing to 2.4 h.", "r²SCAN relaxation in a fixed cell (88 atoms, 9 k-points, cell with vacuum, 29 steps): 7.0 min on 16 vCPUs (Intel Xeon).", "r²SCAN single point with band energies (44 atoms, 12 k-points, bands at 1 k-point): 21 s on 16 vCPUs (Intel Xeon).", "r²SCAN single point with band energies (44 atoms, 9 k-points, bands at 1 k-point): 29 s on 4 vCPUs (Intel Xeon).", "HSE06 single point with band energies (44 atoms, 9 k-points, bands at 2 k-points): 34 s on 32 vCPUs (Intel Xeon).", "Together these used 51 vCPU-hours.", "These runs were for 7 cuts of its faces together."]}}